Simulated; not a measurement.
{"material": "amorphous Ti₀.₆Ga₀.₄O₁.₈ on GaN", "family": "amorphous insulators on GaN and silicon carbide", "design": {"channel": "GaN", "host": "Ti", "guest": "Ga", "share": 0.4, "nitrogen": 0}, "what": "one cell of amorphous Ti₀.₆Ga₀.₄O₁.₈", "formula": "Ga16Ti24O72", "method": "Quenched from the melt with the learned potential PET-MAD, which also gave the vibrations, and relaxed with its cell in r²SCAN (our DFT code). The gap with vibrations is from one snapshot, so its difference from the gap at rest is noisy. A gap is at Γ. It passes over one filled level for every 20 anions, and up to as many empty ones that are spread over fewer than ten atoms. The optical permittivity is from r²SCAN in VASP.", "check_against_measurements": {"summary": "Barriers for holes were compared with 18 photoemission values from three groups, mostly of simple oxides on GaN. A change of insulator within one group's values was 0.63 eV off, against 1.03 eV for predicting no change, but among the metal oxides alone it was hardly better than predicting no change. Barriers for electrons failed the same check (1.6 eV off, no better than no change), and oxynitrides, the interface's own dipole and the other properties are unchecked.", "properties": {"barrier for holes": {"bar": "missed, with an error in a change of 0.63 eV, where 0.5 was allowed and predicting no change gives 1.03", "least_change_taken_as_resolved": "0.65 eV"}}, "failed": {"barrier for electrons": "an error in a change of 1.63 eV, against a bar of 0.50 and 1.60 for predicting no change"}}, "caveats": ["The hybrid's gaps of these glasses can miss those of real films by about 2 eV either way. Silica's is 9.9 eV against a measured 8.9 (Afanas'ev and Stesmans, 2000), and MgO's barriers on GaN are 2.3 eV for holes and 0.1 for electrons, against a measured 1.2 and 2.8 (Supardan and colleagues, 2019)."], "caution": "Some of these results are doubtful; see the notes after them.", "quench_ps": 14.4, "partly_crystallised": false, "density_g_cm3": 3.846, "optical_permittivity_zz": 3.982, "gap_ev": {"r2scan": 3.405, "hse06": 4.666, "dielectric_dependent_pbe0": 5.448, "dielectric_dependent_pbe0_with_vibrations": 5.126}, "cations": {"Ga": {"anions_around": 4.5, "median_bond_angstrom": 1.88}, "Ti": {"anions_around": 5.292, "median_bond_angstrom": 1.923}}, "largest_force_left_ev_angstrom": 0.027, "structure_from_learned_potential": {"lattice_angstrom": [[11.438, 0.0, 0.0], [0.0, 11.438, 0.0], [0.0, 0.0, 11.438]], "sites_fractional": [["Ti", 0.0564, 0.4689, 0.967], ["Ga", 0.5029, 0.7691, 0.7247], ["O", 0.4768, 0.6057, 0.053], ["Ti", 0.0534, 0.1363, 0.3399], ["O", 0.5841, 0.4007, 0.9205], ["O", 0.9037, 0.3359, 0.6559], ["Ti", 0.2, 0.8998, 0.1397], ["Ti", 0.4478, 0.3596, 0.3396], ["Ti", 0.2962, 0.5449, 0.7407], ["O", 0.6172, 0.9743, 0.4388], ["Ti", 0.7373, 0.3975, 0.9968], ["O", 0.438, 0.2057, 0.8423], ["O", 0.2347, 0.0369, 0.2264], ["O", 0.176, 0.6197, 0.5839], ["O", 0.4328, 0.9166, 0.6679], ["O", 0.8312, 0.7538, 0.9376], ["O", 0.6126, 0.6686, 0.8003], ["O", 0.0464, 0.9794, 0.1042], ["O", 0.5568, 0.4689, 0.3442], ["Ti", 0.5694, 0.2134, 0.5611], ["O", 0.2444, 0.0578, 0.7019], ["O", 0.9442, 0.0004, 0.3214], ["O", 0.1524, 0.0505, 0.4444], ["Ti", 0.3003, 0.8716, 0.893], ["O", 0.819, 0.9668, 0.5558], ["Ti", 0.0973, 0.7178, 0.8627], ["O", 0.1901, 0.8263, 0.2707], ["O", 0.8109, 0.6012, 0.1987], ["O", 0.5212, 0.2191, 0.3912], ["O", 0.7748, 0.12, 0.7979], ["O", 0.8997, 0.4582, 0.0232], ["Ti", 0.7071, 0.4861, 0.2801], ["Ti", 0.5445, 0.0588, 0.3157], ["Ga", 0.8038, 0.231, 0.2251], ["O", 0.348, 0.8643, 0.0722], ["O", 0.9344, 0.7684, 0.157], ["Ti", 0.5609, 0.5644, 0.9292], ["Ti", 0.9094, 0.9169, 0.178], ["O", 0.7563, 0.2422, 0.0674], ["Ga", 0.2834, 0.1911, 0.1744], ["Ga", 0.4645, 0.1223, 0.9801], ["Ti", 0.0404, 0.1379, 0.0607], ["O", 0.1419, 0.2475, 0.5696], ["O", 0.1658, 0.5438, 0.3187], ["O", 0.6665, 0.4317, 0.137], ["O", 0.7943, 0.3616, 0.3138], ["Ga", 0.2545, 0.9425, 0.3758], ["O", 0.564, 0.7578, 0.5646], ["O", 0.7246, 0.109, 0.3014], ["Ti", 0.738, 0.3686, 0.6706], ["Ga", 0.0016, 0.3209, 0.5322], ["O", 0.8045, 0.988, 0.0738], ["O", 0.4225, 0.513, 0.8373], ["O", 0.1593, 0.8314, 0.9737], ["Ga", 0.4771, 0.8882, 0.5058], ["Ga", 0.8524, 0.7049, 0.3203], ["O", 0.0003, 0.7292, 0.7447], ["Ga", 0.2891, 0.3017, 0.5726], ["Ti", 0.8608, 0.6328, 0.0442], ["O", 0.644, 0.8911, 0.7745], ["Ga", 0.4681, 0.7633, 0.0429], ["O", 0.3489, 0.387, 0.4543], ["O", 0.9606, 0.1883, 0.1918], ["O", 0.1865, 0.1805, 0.0423], ["O", 0.3118, 0.3909, 0.7035], ["O", 0.5599, 0.9585, 0.2028], ["O", 0.378, 0.6669, 0.6733], ["O", 0.16, 0.2538, 0.2851], ["O", 0.5832, 0.083, 0.6552], ["O", 0.9554, 0.2022, 0.4345], ["Ti", 0.9297, 0.8383, 0.6414], ["Ga", 0.2518, 0.7592, 0.6128], ["O", 0.5665, 0.334, 0.6748], ["O", 0.7191, 0.2522, 0.5509], ["O", 0.3119, 0.8324, 0.4872], ["O", 0.7853, 0.858, 0.3025], ["O", 0.0439, 0.3495, 0.8579], ["Ti", 0.0864, 0.5922, 0.447], ["O", 0.434, 0.1504, 0.132], ["Ga", 0.191, 0.4119, 0.2388], ["Ga", 0.4679, 0.357, 0.8006], ["O", 0.6145, 0.0624, 0.9734], ["Ga", 0.6487, 0.9395, 0.074], ["O", 0.7326, 0.6236, 0.3989], ["Ga", 0.7728, 0.1175, 0.9632], ["O", 0.3434, 0.3519, 0.2133], ["O", 0.2165, 0.8059, 0.7665], ["O", 0.377, 0.0114, 0.8869], ["O", 0.421, 0.7718, 0.8781], ["Ti", 0.404, 0.0725, 0.7221], ["O", 0.0067, 0.4654, 0.4763], ["O", 0.7877, 0.3406, 0.835], ["Ti", 0.7301, 0.0086, 0.7004], ["O", 0.975, 0.709, 0.4244], ["O", 0.7115, 0.509, 0.6217], ["O", 0.6203, 0.7948, 0.0297], ["O", 0.7233, 0.5664, 0.9696], ["Ti", 0.9359, 0.2526, 0.7974], ["O", 0.0634, 0.9146, 0.6045], ["O", 0.9382, 0.1547, 0.942], ["Ga", 0.6895, 0.6516, 0.5486], ["O", 0.0034, 0.1326, 0.7089], ["O", 0.3979, 0.1855, 0.6019], ["Ti", 0.1145, 0.0719, 0.6162], ["O", 0.1748, 0.5709, 0.8474], ["O", 0.7957, 0.7297, 0.6468], ["O", 0.1372, 0.4272, 0.0876], ["Ti", 0.7489, 0.7683, 0.8058], ["O", 0.0176, 0.633, 0.9827], ["O", 0.4111, 0.9956, 0.391], ["Ti", 0.7859, 0.9872, 0.3964], ["O", 0.8588, 0.9063, 0.7641]]}, "structure_after_r2scan": {"lattice_angstrom": [[11.49, 0.054, 0.043], [0.054, 11.597, 0.053], [0.043, 0.053, 11.069]], "sites_fractional": [["Ti", 0.0589, 0.471, 0.9616], ["Ga", 0.4956, 0.7723, 0.7193], ["O", 0.4798, 0.6255, 0.051], ["Ti", 0.059, 0.1278, 0.3431], ["O", 0.5866, 0.401, 0.9221], ["O", 0.8979, 0.3343, 0.6476], ["Ti", 0.2069, 0.9021, 0.1313], ["Ti", 0.4497, 0.3626, 0.3371], ["Ti", 0.2991, 0.5396, 0.7354], ["O", 0.6102, 0.9961, 0.4468], ["Ti", 0.7387, 0.4032, 0.9969], ["O", 0.4346, 0.209, 0.8534], ["O", 0.2207, 0.042, 0.2267], ["O", 0.1859, 0.5983, 0.5748], ["O", 0.4256, 0.9201, 0.6634], ["O", 0.835, 0.7599, 0.9513], ["O", 0.5965, 0.6693, 0.8015], ["O", 0.0482, 0.9782, 0.0884], ["O", 0.5594, 0.4687, 0.3546], ["Ti", 0.5681, 0.2091, 0.5586], ["O", 0.2389, 0.0316, 0.7302], ["O", 0.9472, 0.9985, 0.3226], ["O", 0.1568, 0.043, 0.4543], ["Ti", 0.2812, 0.8935, 0.8377], ["O", 0.8087, 0.9639, 0.5655], ["Ti", 0.1035, 0.7156, 0.8595], ["O", 0.1764, 0.8329, 0.267], ["O", 0.8097, 0.6018, 0.1996], ["O", 0.518, 0.2232, 0.3877], ["O", 0.776, 0.1248, 0.8009], ["O", 0.9015, 0.4644, 0.0166], ["Ti", 0.7085, 0.4879, 0.2881], ["Ti", 0.5355, 0.0644, 0.2974], ["Ga", 0.8119, 0.2323, 0.2326], ["O", 0.3571, 0.8668, 0.1022], ["O", 0.9362, 0.7681, 0.1691], ["Ti", 0.5589, 0.5643, 0.9313], ["Ti", 0.9211, 0.9187, 0.1782], ["O", 0.7618, 0.2519, 0.0721], ["Ga", 0.2844, 0.1897, 0.18], ["Ga", 0.4677, 0.1171, 0.9879], ["Ti", 0.051, 0.1382, 0.0588], ["O", 0.1421, 0.2399, 0.5739], ["O", 0.1753, 0.5443, 0.3061], ["O", 0.664, 0.4412, 0.1396], ["O", 0.7977, 0.364, 0.3185], ["Ga", 0.2547, 0.9403, 0.3706], ["O", 0.5652, 0.7646, 0.5592], ["O", 0.725, 0.1108, 0.2962], ["Ti", 0.7333, 0.3656, 0.6698], ["Ga", 0.004, 0.312, 0.5286], ["O", 0.811, 0.9889, 0.0741], ["O", 0.4196, 0.51, 0.8427], ["O", 0.1731, 0.8443, 0.9509], ["Ga", 0.4806, 0.8951, 0.4984], ["Ga", 0.8552, 0.7064, 0.322], ["O", 0.9957, 0.7286, 0.7519], ["Ga", 0.2858, 0.2978, 0.5719], ["Ti", 0.8656, 0.6325, 0.0447], ["O", 0.6325, 0.8926, 0.7721], ["Ga", 0.4612, 0.7801, 0.0206], ["O", 0.3438, 0.3854, 0.4504], ["O", 0.9681, 0.1858, 0.193], ["O", 0.1982, 0.1801, 0.0367], ["O", 0.3145, 0.3863, 0.7047], ["O", 0.5737, 0.9462, 0.2081], ["O", 0.3866, 0.6554, 0.6621], ["O", 0.1641, 0.2526, 0.2924], ["O", 0.5752, 0.088, 0.6739], ["O", 0.9555, 0.1912, 0.4372], ["Ti", 0.9143, 0.8406, 0.6608], ["Ga", 0.2642, 0.7345, 0.5856], ["O", 0.5614, 0.3306, 0.671], ["O", 0.716, 0.2419, 0.5505], ["O", 0.3229, 0.8255, 0.4702], ["O", 0.7834, 0.8588, 0.3144], ["O", 0.0453, 0.356, 0.8474], ["Ti", 0.0893, 0.5799, 0.4381], ["O", 0.4392, 0.1366, 0.1516], ["Ga", 0.195, 0.4066, 0.2379], ["Ga", 0.4669, 0.3566, 0.8062], ["O", 0.6206, 0.071, 0.9844], ["Ga", 0.6591, 0.938, 0.0721], ["O", 0.737, 0.6245, 0.4058], ["Ga", 0.7776, 0.1248, 0.9704], ["O", 0.3474, 0.3473, 0.2045], ["O", 0.2101, 0.7917, 0.7334], ["O", 0.3919, 0.0078, 0.8912], ["O", 0.3998, 0.7853, 0.8639], ["Ti", 0.414, 0.0756, 0.7293], ["O", 0.0164, 0.4495, 0.4594], ["O", 0.7867, 0.3431, 0.8339], ["Ti", 0.7247, 0.0099, 0.7092], ["O", 0.9799, 0.6955, 0.4242], ["O", 0.7059, 0.5072, 0.6273], ["O", 0.6175, 0.8108, 0.9942], ["O", 0.7244, 0.5721, 0.9621], ["Ti", 0.937, 0.2578, 0.7964], ["O", 0.043, 0.924, 0.6175], ["O", 0.9413, 0.1656, 0.9472], ["Ga", 0.689, 0.6543, 0.5592], ["O", 0.0051, 0.136, 0.7161], ["O", 0.3886, 0.1776, 0.6032], ["Ti", 0.1151, 0.0633, 0.6284], ["O", 0.1755, 0.5679, 0.8419], ["O", 0.7842, 0.731, 0.6683], ["O", 0.1354, 0.4177, 0.0835], ["Ti", 0.7257, 0.7713, 0.8343], ["O", 0.0273, 0.636, 0.988], ["O", 0.4091, 0.9997, 0.3798], ["Ti", 0.7762, 0.9889, 0.3991], ["O", 0.8456, 0.9081, 0.786]]}, "notes_on_the_results": {"known_limit": "Against 12 measured cases on GaN and SiC, ten of this method's conduction edges were within about 0.8 eV, as often high as low. MgO's was about 3 eV too low, and that of an oxide of Al and Ti 1.5 eV too high. So a change in the barrier for electrons between insulators was no better than predicting none. "}, "run_times": ["r²SCAN and HSE06 on the channel's crystal in our DFT code (4 atoms): 11 s on 16 vCPUs (Intel Xeon).", "melt, quench and vibrations of the glass with PET-MAD, 6 runs (112 atoms): 2,426 to 2,593 s each on 4 vCPUs (AMD EPYC).", "r²SCAN relaxation of the glass in our DFT code, 6 runs (112 atoms): 169 to 519 s each on 16 vCPUs (AMD EPYC).", "levels of the glass in our DFT code, once with HSE06 and twice with dielectric-dependent PBE0, 6 runs (112 atoms): 354 to 638 s each on 16 vCPUs (AMD EPYC).", "melt and quench of the insulator on the channel with PET-MAD, 10 runs (289 atoms): 743 to 1,578 s each on 16 vCPUs (AMD EPYC, Intel Xeon).", "r²SCAN relaxation of the stack in our DFT code, 10 runs (379 atoms): 341 to 715 s each on 16 vCPUs (AMD EPYC)."]}